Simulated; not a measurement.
{"formula": "MnUO4", "space_group": "Cmmm", "property": "relaxed structure and formation energy", "method": {"name": "r²SCAN+U (U = 1.7 eV on Mn and 1 eV on uranium)", "program": "dft", "known_error": "On oxides and halides of Ce and uranium in our tests, it missed measured formation enthalpies by 0.04 eV per atom on average."}, "notes": ["A learned potential took the relaxation's first steps, and DFT finished it. No distortion of lower symmetry was looked for, except any that an order of spins or orbitals brings, so the crystal may be unstable against one.", "The values with spin–orbit coupling rest on a further run, with no atom moved and the spins started along c. All the others leave it out.", "The hull is built from a list of measured and predicted phases of these elements, in the same method. Most of those were relaxed by a learned potential and then loosely by DFT, which in a few left the potential's cell as it was.", "The energies of the metals with a U, and of O₂, F₂ and Cl₂, each have a shift that is fitted to measured formation enthalpies.", "A label such as O1 counts that element's sites, in the structure's order.", "The formation energy is relative to Mn's fitted energy, uranium's fitted energy and O₂'s fitted energy.", "Uranium has no stable isotope, so this crystal is radioactive.", "The formation energy isn't corrected for spin–orbit coupling.", "In our tests on oxides of divalent Mn or Ni, the gap in r²SCAN with a U was mostly too narrow, by up to 1.8 eV.", "With spin–orbit coupling a gap in r²SCAN+U is usually too narrow, so it needn't be nearer the real one than the gap without.", "r²SCAN+U can choose the wrong magnetic order, or give one to a crystal that really has none."], "structure": {"cell": {"a": 6.658, "b": 6.74, "c": 3.51}, "sites": [["Mn", "2a", 0, 0, 0], ["U", "2c", 0.5, 0, 0.5], ["O", "4h", 0.207, 0, 0.5], ["O", "4i", 0, 0.309, 0]], "relaxed_in": "r²SCAN+U (U = 1.7 eV on Mn and 1 eV on uranium)", "before_relaxation": {"source": "a calculated one from the Alexandria database", "space_group": "Cmmm", "cell": {"a": 6.751, "b": 6.87, "c": 3.51}, "sites": [["Mn", "2a", 0, 0, 0], ["U", "2c", 0.5, 0, 0.5], ["O", "4h", 0.2073, 0, 0.5], ["O", "4i", 0, 0.313, 0]]}}, "values": {"formation_energy_eV_per_atom": -2.851, "energy_above_hull_meV_per_atom": 17, "band_gap_eV": 0.89, "gap_is_direct": false, "least_direct_gap_eV": 1.1, "density_g_per_cm3": 7.53, "volume_Å3_per_atom": 13.12, "magnetic_order": "ferromagnetic", "kind_of_order_is_decided_in_this_method": true, "net_moment_μB_per_formula_unit": 5.0, "band_gap_with_spin_orbit_eV": 0.74, "dimensions_of_bonding": 3, "is_polar": false, "nearest_neighbours_Å": {"U–O": 1.95, "Mn–O": 2.08}, "neighbours": {"Mn": "6 O (2 at 2.08 and 4 at 2.23 Å) [MnO₆ octahedron, angles 76 to 104°]", "U": "6 O (2 at 1.95 and 4 at 2.18 Å) [UO₆ octahedron, uneven bonds, angles 73 to 107°]", "O1": "1 U at 1.95 Å and 2 Mn at 2.23 Å", "O2": "1 Mn at 2.08 Å and 2 U at 2.18 Å"}, "shortest_distances_of_other_pairs_Å": {"Mn–Mn": 3.51, "U–U": 3.51, "Mn–U": 3.76}, "lowest_mixture_of_other_formulas": [{"formula": "U2O5", "space_group": "C2/c", "share_of_atoms": 0.583, "formation_energy_eV_per_atom": -3.477, "structure_is_by_analogy": true}, {"formula": "Mn2O3", "space_group": "Pbca", "share_of_atoms": 0.417, "formation_energy_eV_per_atom": -2.018, "structure_is_from": "the Materials Project"}], "energy_above_that_mixture_meV_per_atom": 17}, "measured": ["Measured at an unlisted temperature, in space group Imma: a = 6.647 Å, b = 6.984 Å and c = 6.750 Å (Journal de Physique et du Radium 27, 726, 1966; COD 1008131). The relaxed volume is 0.5% larger. The relaxed crystal is more symmetric than the measured one: its cell's shape differs by strains of up to 0.3%, and its atoms are displaced by up to 0.15 Å. The measured crystal has twice as many atoms in its primitive cell.", "The measured magnetic order of its Mn atoms is antiferromagnetic, at low temperature, for the crystal whose published structure has space group Imma (Bertaut et al., Journal de Physique et le Radium, 1962).", "The measured Néel temperature of its Mn atoms is 12 K, for the crystal whose published structure has space group Imma (Bertaut et al., Journal de Physique et le Radium, 1962).", "A real order can be non-collinear, or repeat over a longer distance than any of the few arrangements that are calculated.", "Measured on MnUO4 (Imma): density 7.54 g/cm³ (X-ray density).", "Measured on UMnO4 (Imma): volume 13.06 Å³/atom (diffraction)."], "notes_on_the_results": {"notes": ["Through its 6 O, Mn shares edges with 2 Mn, and corners with 8 U. Through its 6 O, U shares edges with 2 U, and corners with 8 Mn.", "Another structure of this formula, a measured one (COD 1008131) in space group Imma, is level with the crystal, and has nearly the same volume.", "Occupations of the d and f shells' natural orbitals, out of 1 for each spin, with U = 1.7 eV on Mn and 1 eV on uranium: Mn, majority 0.99 × 3, 0.98, 0.95 and minority 0.10, 0.08, 0.03 × 2, 0.02; U, majority 0.43, 0.28, 0.24, 0.17 × 2, 0.10, 0.02 and minority 0.38, 0.23, 0.18, 0.14, 0.10, 0.09, 0.01.", "The band gap is indirect, from the zone-boundary point k = (0.5, 0.5, 0.5) to the zone-boundary point k = (0, 1, 0). Both edges of the gap belong to the majority spin. The least direct gap within one spin lies at the zone-boundary point k = (0.5, 0.5, 0.5). Here k is in the reciprocal axes of the conventional cell."]}, "run_times": {"relaxation_and_ground_state": ["The learned potential PET-OMat, first guess at the structure, which DFT may not use (6 atoms): 13 s on 4 vCPUs (AMD EPYC).", "r²SCAN+U single point, 15 runs (spin-polarised): from 17 s (6 atoms, 128 k-points, light settings) to 60 s (24 atoms, 32 k-points, light settings) on 4 vCPUs (Intel Xeon), summing to 8.4 min.", "r²SCAN+U single point (24 atoms, 112 k-points, spin-polarised): 19 s on 16 vCPUs (Intel Xeon).", "r²SCAN+U relaxation (6 atoms, 120 k-points, spin-polarised, 7 steps): 72 s on 4 vCPUs (Intel Xeon).", "r²SCAN+U relaxation (12 atoms, 224 k-points, spin-polarised, 4 steps): 28 s on 16 vCPUs (Intel Xeon).", "r²SCAN+U single point with band energies (6 atoms, 448 k-points, bands at 241 k-points, spin-polarised): 19 s on 16 vCPUs (Intel Xeon).", "r²SCAN+U single point with band energies, 2 runs (6 atoms, spin-polarised): 29 s (144 k-points, bands at 15 k-points) and 52 s (448 k-points, bands at 9 k-points) on 4 vCPUs (Intel Xeon).", "r²SCAN+U+SOC single point with band energies (6 atoms, 144 k-points, bands at 15 k-points): 1.8 min on 4 vCPUs (Intel Xeon).", "r²SCAN+U+SOC single point with band energies (6 atoms, 144 k-points, with a search for the band edges over many further k-points): 58 s on 16 vCPUs (Intel Xeon).", "Together these used 85 vCPU-minutes."]}}